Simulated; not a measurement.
{"formula": "La3TaO7", "space_group": "Cmcm", "property": "quasiparticle band gap", "method": {"name": "G₀W₀ from r²SCAN, without phonons or spin–orbit coupling, but for the values that name the coupling", "program": "dft", "known_error": "In our tests on 47 oxides of early transition metals, G₀W₀ from r²SCAN was nearly always too wide: by 0.3 eV on average against ten band gaps, and by 1.2 against 37 edges of absorption. With Ti, V or Cr that is probably partly because our basis is incomplete."}, "notes": ["r²SCAN puts the empty f levels of La among the d levels and mixes the two, which GW on fixed orbitals can't undo. Where those states form the conduction bottom, the gap can come out too wide. In our tests on eleven such crystals, a start from HSE06 gave from 0.7 eV less to 0.5 more than one from r²SCAN, and 0.2 less in the median, where in other wide gaps it gives 0.2 to 0.5 more.", "For the gap with spin–orbit coupling, each band edge is moved as the coupling moves it in r²SCAN.", "Excitons absorb light below this gap: by some tens of meV in a covalent semiconductor, by up to several tenths of an eV in an oxide, and by 1 to 4 eV where molecular ions or separate groups, such as NO₂⁻ or VO₄³⁻, hold them.", "The DFT code gives the quasiparticle levels, and our own scripts extrapolate them in plane waves and k-points and interpolate them onto a denser mesh of k-points.", "Coordinates of k are in the reciprocal axes of the conventional cell.", "The remaining notes are on the crystal's structure and ground state.", "A crystal with this formula and space group has been made, but this one began from another, predicted structure, and needn't have the same arrangement of atoms."], "caution": "The crystal's structure or ground state is in some doubt; see the notes after the results.", "values": {"band_gap_eV": 5.79, "gap_type": "indirect", "valence_top_at": "zone-boundary point k = (0, 1, 0)", "conduction_bottom_at": "zone-boundary point k = (0.5, 0.5, 0)", "least_direct_gap_eV": 5.97, "least_direct_gap_at": "near k = (0, 0.44, 0)", "numerical_error_eV": 0.07, "quasiparticle_weight_at_valence_top": 0.76, "quasiparticle_weight_at_conduction_bottom": 0.8, "gap_between_the_same_states_in_r²SCAN_eV": 4.17, "gap_between_the_same_states_with_bare_exchange_eV": 14.5, "band_gap_with_spin_orbit_eV": 5.67, "conduction_bottom_with_spin_orbit_at": "Γ", "least_direct_gap_with_spin_orbit_eV": 5.88}, "measured": ["Measured: band gap 4.6 eV (orthorhombic weberite)."], "structure": {"cell": {"a": 7.731, "b": 11.073, "c": 7.825}, "sites": [["La", "4a", 0, 0, 0], ["La", "8g", 0.2345, 0.2661, 0.25], ["Ta", "4b", 0, 0.5, 0], ["O", "4c", 0, 0.1333, 0.25], ["O", "4c", 0, 0.4513, 0.25], ["O", "4c", 0, 0.8715, 0.25], ["O", "16h", 0.1884, 0.3789, 0.5264]], "relaxed_in": "r²SCAN", "starting_structure": "a guess, made by putting other elements into another crystal's structure, and relaxing or resizing it with learned potentials"}, "ground_state": {"method": "r²SCAN", "program": "dft", "energy_above_hull_meV_per_atom": 6, "band_gap_eV": 4.16, "band_gap_with_spin_orbit_eV": 4.07, "magnetic_order": "none"}, "notes_on_the_results": {"notes": ["On 16 k-points, with the screening and the empty bands cut off at 100 eV, G₀W₀'s gap is an unconverged 5.48 eV. Extrapolating the mesh, from 8 and 16 points, changes that by 0.00 eV. Extrapolating the basis, by runs with harder PAW files and cutoffs of up to 260 eV on a coarser mesh, and by a remainder that is fitted to higher cutoffs in small cells, changes it by +0.31 eV. The numerical error is about ±0.07 eV, mostly from the basis.", "The remaining notes are on the crystal's structure and ground state.", "The crystal lies 6 meV per atom above another structure of this formula, one from the Materials Project in space group Cmcm too but with its atoms arranged differently."]}, "run_times": {"this_property": ["G₀W₀@r²SCAN quasiparticle energies with their ground state, 4 runs (22 atoms): from 52 s (2 k-points, 848 bands, 100 eV screening cutoff) to 5.0 min (2 k-points, 1,714 bands, 165 eV screening cutoff) on 4 vCPUs (Intel Xeon), summing to 12 min.", "G₀W₀@r²SCAN quasiparticle energies with their ground state, 2 runs (22 atoms): 84 s (16 k-points, 848 bands, 100 eV screening cutoff) and 3.0 min (2 k-points, 3,290 bands, 260 eV screening cutoff) on 16 vCPUs (Intel Xeon).", "r²SCAN single point with band energies, 2 runs (22 atoms, 36 k-points): 29 s (bands at 4 k-points) and 30 s (bands at 3 k-points) on 4 vCPUs (Intel Xeon).", "r²SCAN+SOC single point with band energies (22 atoms, 36 k-points, with a search for the band edges over many further k-points): 15 s on 16 vCPUs (AMD EPYC).", "Together these used 2.1 vCPU-hours."]}}